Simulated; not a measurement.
{"formula": "TaS2", "space_group": "R-3m", "property": "electron–phonon coupling and superconductivity", "method": {"name": "An attempt at harmonic phonons and their coupling to the electrons by linear response in r²SCAN, without spin–orbit coupling", "program": "dft", "known_error": "In our tests, several metals that have been made had an imaginary phonon in PBEsol, and of the 48 that didn't, three had one in r²SCAN."}, "notes": ["The second relaxation and the linear response have no dispersion forces."], "structure": {"cell": {"a": 3.364, "c": 18.243}, "sites": [["Ta", "3a", 0, 0, 0], ["S", "6c", 0, 0, 0.25]], "relaxed_in": "r²SCAN+rVV10", "starting_structure": "a calculated one from the Materials Project"}, "values": {"electron_phonon_coupling_lambda": null, "superconducting_temperature_K": null}, "ground_state": {"method": "r²SCAN+rVV10", "program": "dft", "energy_above_hull_meV_per_atom": 28, "magnetic_order": "none"}, "notes_on_the_results": {"notes": ["No value is given. In r²SCAN it has an imaginary harmonic phonon, of 6.0i meV at q = (0.2, 0.2, 0) in the reciprocal axes of the cell that is given. The crystal may distort, or be held by its atoms' own motion, or the functional may be wrong. In that phonon, Ta has 81% of the atoms' mean square displacement and S 19%. That displacement is 92% in the plane of a and b. Of the mean square motion between Ta and its nearest neighbours (S), 18% is along the bonds and the rest across them. For the linear response, the crystal was first relaxed again in r²SCAN, where its volume is 4.7% larger and its cell's proportions change by 3%. Spin–orbit coupling is left out, which may matter with Ta.", "The remaining notes are on the crystal's structure and ground state.", "The crystal lies 28 meV per atom above another structure of this formula, a measured one (COD 9007815) in space group P6_3/mmc."]}, "run_times": {"this_property": ["r²SCAN single point (3 atoms, 196 k-points): 5 s on 4 vCPUs (AMD EPYC).", "r²SCAN relaxation (3 atoms, 722 k-points, 5 steps): 6 s on 4 vCPUs (AMD EPYC).", "r²SCAN relaxation (3 atoms, 4,000 k-points, 3 steps): 10 s on 16 vCPUs (AMD EPYC).", "r²SCAN DFPT electron–phonon coupling with its ground state, Boltzmann resistivity and Eliashberg equations, stopped early after an imaginary phonon (3 atoms, 675 k-points, 25-point q-mesh): 47 s on 16 vCPUs (AMD EPYC).", "Together these used 16 vCPU-minutes."]}}